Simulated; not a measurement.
{"material": "amorphous Ga₃₇Mg₂₉In₂₈Sn₆ oxide", "nominal_atomic_percent": {"Ga": 15.51, "In": 11.74, "Mg": 12.16, "O": 58.07, "Sn": 2.52}, "how_its_cells_were_made": "The learned potential PET-MAD-S 1.6 cooled 6 melts of about 99 atoms (starting temperature 3100 to 3800 K) at 67 to 83 K/ps, with its pressure corrected to DFT's, to 45% of their starting temperature, and then to 300 K in a few ps. VASP, in r²SCAN+rVV10 without spin, then relaxed each glass's atoms and volume at 0 K. Springs kept the hot anions from pairing. So fast a quench leaves more disorder than a real glass has, and the composition may really crystallise or unmix.", "cell": "Number 1 of 6. One cell's values scatter about the glass's.", "atoms_in_the_cell": {"Ga": 16, "In": 12, "Mg": 12, "O": 58, "Sn": 2}, "structure": {"method": "A learned potential's quench, last relaxed in r²SCAN+rVV10 by our DFT code.", "cubic_cell_side_angstrom": 10.663, "positions_angstrom": {"Ga": [[1.03, 1.5, 9.99], [9.36, 4.58, 6.92], [7.95, 2.0, 5.14], [2.12, 2.03, 2.4], [5.59, 8.38, 3.36], [3.55, 10.52, 0.3], [10.01, 1.45, 7.18], [0.66, 6.66, 3.54], [6.8, 3.39, 8.03], [8.03, 6.54, 8.96], [4.27, 8.8, 6.38], [5.35, 0.87, 5.98], [0.79, 4.57, 1.4], [6.12, 2.38, 0.21], [2.16, 1.0, 5.67], [10.42, 10.37, 4.58]], "In": [[0.56, 6.84, 9.47], [5.27, 1.43, 2.93], [3.67, 4.09, 0.39], [8.55, 8.47, 3.37], [0.35, 10.06, 1.38], [4.19, 4.01, 5.89], [6.6, 6.4, 6.01], [6.75, 4.4, 3.07], [10.54, 3.28, 4.36], [6.34, 9.97, 0.85], [3.86, 1.96, 8.68], [9.17, 9.37, 8.98]], "Mg": [[9.13, 6.11, 1.19], [2.93, 9.25, 3.49], [6.0, 8.44, 8.65], [3.8, 6.33, 3.79], [6.81, 0.6, 8.6], [5.97, 6.7, 0.82], [9.15, 3.34, 9.83], [9.72, 7.54, 6.43], [4.77, 5.75, 8.64], [1.51, 3.75, 7.91], [7.58, 9.58, 6.18], [1.59, 9.52, 8.31]], "O": [[10.62, 10.44, 10.06], [9.64, 10.22, 2.85], [0.08, 3.45, 6.41], [0.59, 7.01, 5.32], [8.65, 5.86, 5.85], [2.37, 3.82, 1.95], [5.83, 4.69, 7.17], [9.74, 1.36, 5.16], [5.1, 3.57, 9.59], [8.41, 4.76, 8.56], [9.25, 7.22, 10.17], [5.51, 5.33, 4.46], [6.36, 6.71, 9.58], [4.67, 7.15, 2.22], [4.59, 8.95, 0.03], [1.42, 6.06, 0.56], [9.91, 4.39, 0.53], [9.31, 9.1, 5.29], [4.11, 6.04, 10.61], [5.08, 2.39, 4.75], [3.58, 1.31, 1.6], [5.41, 3.39, 1.71], [6.9, 8.12, 4.7], [8.59, 0.24, 7.57], [5.14, 0.88, 10.1], [2.89, 2.49, 6.83], [7.25, 9.67, 9.69], [10.52, 2.37, 8.8], [3.06, 5.14, 7.75], [0.92, 0.43, 6.96], [7.36, 5.62, 1.62], [2.59, 8.33, 7.02], [6.85, 1.19, 1.55], [2.27, 3.04, 9.73], [2.06, 8.2, 9.84], [5.79, 9.86, 7.16], [1.73, 2.25, 4.19], [2.53, 0.38, 9.45], [2.77, 5.32, 5.08], [8.31, 3.27, 3.87], [6.93, 0.51, 5.02], [0.78, 1.52, 1.22], [5.1, 7.29, 7.23], [7.02, 8.38, 1.97], [7.94, 7.85, 7.58], [3.76, 0.0, 5.77], [0.16, 4.9, 3.15], [10.0, 7.37, 2.45], [4.91, 10.03, 2.84], [8.18, 2.92, 6.77], [1.53, 10.31, 4.31], [2.37, 9.52, 1.5], [10.66, 8.35, 7.99], [7.47, 2.38, 9.56], [0.42, 5.6, 7.77], [5.68, 1.87, 7.51], [4.16, 8.13, 4.65], [2.24, 7.28, 2.87]], "Sn": [[3.0, 7.53, 0.84], [2.04, 6.45, 6.59]]}}, "density": {"method": "The volume that VASP's r²SCAN+rVV10 gave after the learned potential's quench.", "known_error": "It was 4% from the measured density (root mean square) in 45 oxide glasses and dense films.", "g_per_cm3": 5.41}, "thermal_conductivity": {"method": "Calculated by the harmonic theory of Allen and Feldman, in r²SCAN+rVV10 without spin, by our plane-wave PAW DFT code. That relaxed the cell's atoms again at its volume, to 0.003 eV/Å, and found its force constants by perturbation theory, at 500 eV and Γ. They were interpolated to 4×4×4 wavevectors, with the long-ranged forces of the Born charges. A mode's diffusivity sums its couplings to the others by the heat flux, and we gave that sum's delta function a Gaussian's standard deviation of 1.2 meV, which is four spacings of the lower half of the modes. The modes have Bose–Einstein statistics, and the structure is frozen at every temperature. Anharmonicity, the long free paths of sound waves, any electrons' heat and a film's interfaces are left out.", "known_error": "It usually reads low, and it failed its check on films. For about 55 bulk oxide glasses at room temperature, it gave a median 0.8 of the measured value, and 0.65 to 1.1 for eight in ten. About a quarter of those were measured as diffusivities, which we multiplied by our own heat capacities. For 19 oxide and nitride films the median was 0.8 too, but that range was 0.5 to 1.6, and it predicted the changes between one laboratory's films no better than assuming none. In–Zn and In–Ga–Zn oxides read 0.45 to 0.75, and no oxide of Hf or Zr could be checked. Other temperatures are nearly unchecked, and the cold values can be much lower still, as Si₃N₄'s was at 100 K.", "at_300_k_w_per_m_k": 0.832, "along_x_y_and_z_at_300_k_w_per_m_k": [0.884, 0.837, 0.775], "by_temperature_w_per_m_k": {"100 K": 0.421, "150 K": 0.582, "200 K": 0.697, "250 K": 0.777, "300 K": 0.832, "400 K": 0.9, "500 K": 0.937, "600 K": 0.959}}, "dielectric_response": {"method": "Perturbation theory in r²SCAN+rVV10 by our DFT code, on a shifted 2×2×2 mesh, with the ions' part from the harmonic modes at Γ. One soft mode can dominate that part in a cell.", "known_error": "These weren't themselves checked against measurements. In 356 oxide cells both constants were a median 2% above those of a method in VASP, whose static constant erred by about 25% against measured oxides. That one was 1.6 to 1.8 times too high for five of nine films with much La or Zr, and only 0.4 to 0.6 of the four highest measured constants, those of Nb₂O₅, SrTa₂O₆, LaLuO₃ and a bismuth borate.", "electronic_dielectric_constant": 3.74, "static_dielectric_constant": 14.1, "mean_born_charges_e": {"Ga": 2.89, "In": 3.13, "Mg": 2.08, "O": -2.01, "Sn": 3.96}}, "run_times": ["r²SCAN+rVV10 relaxation, perturbation theory with a field and Allen–Feldman sums in our DFT code (100 atoms): 599 s on 16 vCPUs (AMD EPYC)."]}